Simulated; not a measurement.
{"formula": "SrO", "space_group": "Fm-3m", "property": "point defect", "of": {"defect": "Cl on O's site"}, "method": {"name": "HSE06 supercell at one k-point, with the atoms held where r²SCAN left them after a search in PBEsol, and corrected for its size", "program": "VASP 6.6.1, with our DFT code for the band gap and the permittivities, and pydefect 0.10.1 for the correction", "known_error": "Twenty donors' levels were 0.13 eV from measured ones on average, but the eight deeper than 0.1 eV were 0.3 off and the worst 1.2."}, "notes": ["Charges from +1 to −1 were calculated, in a supercell of 54 atoms whose images lie 10.9 Å apart. There, at one mean-value k-point, away from Γ, VASP relaxed seven defect structures with PBEsol, and then, with r²SCAN, the best at each charge that the defect held. A relaxation stops, often at its first step in the second functional, once it is predicted to gain under 4 meV more in the first or 8 meV in the second, and that gain is counted. One that runs out of steps may have up to 50 meV left. The size correction (after Kumagai and Oba) uses a static permittivity of 17.0.", "A DX centre isn't ruled out, since the search has missed that deep state of charge −1 in other such donors. Only the nearest neighbours are listed, so longer bonds may be left out.", "The remaining notes are on the crystal's structure and ground state.", "The gap in r²SCAN is typically 20 to 30% too narrow, by our tests."], "caution": "Some of these results are doubtful; see the notes after them.", "structure": {"cell": {"a": 5.16}, "sites": [["Sr", "4a", 0, 0, 0], ["O", "4b", 0.5, 0.5, 0.5]], "relaxed_in": "r²SCAN", "starting_structure": "a measured one from the Crystallography Open Database"}, "values": {"host_band_gap_eV": 4.8, "stable_charges": [1, 0], "transition_levels": [{"charges": "+1/0", "above_valence_band_eV": 4.77, "below_conduction_band_eV": 0.02, "kind": "shallow donor"}]}, "ground_state": {"method": "r²SCAN", "program": "our DFT code", "energy_above_hull_meV_per_atom": 0, "magnetic_order": "none"}, "notes_on_the_results": {"notes": ["VASP then ran HSE06 on two of the defect's structures and on the perfect cell, with the atoms held. Those are the states that were stable in r²SCAN or might become so, and the hybrid hasn't tested any other charge. The valence-band top is the perfect cell's highest level, moved by r²SCAN's step from its k-point to the true top, and the gap of 4.8 eV is HSE06's by our DFT code.", "As the Fermi level rises through the gap, the defect's charge goes from +1 to 0. (+1/0) is shallow: no deeper state of its electron was found, and a hydrogen-like model with a calculated band mass of 0.51 free-electron masses binds it by roughly 0.024 eV. No negative state was found to be stable in the gap.", "Counting from the valence-band top, the study from r²SCAN's energies, in the same gap, has (+1/0) shallow, about 0.024 eV from the conduction-band bottom by a hydrogen-like model.", "At a charge of +1, it has 6 Sr at 2.79 Å, where O had 6 Sr at 2.58 Å.", "In HSE06 some of the charge is in a band at a charge of 0, so that state is left out.", "These further numbers aren't settled. A state at a charge of 0 isn't counted, since some of the charge is in a band. If it is counted, then by HSE06's own states, at +1 and 0, (+1/0) lies 0.03 eV inside the conduction band. The energy of so spread an electron depends on the cell. At its one k-point, the perfect crystal's lowest empty level lies 0.40 eV above the conduction-band bottom, and the electron gains up to 0.14 eV by exchange with itself.", "A shallow level's depth isn't the hybrid's own, since the model takes its mass and permittivity from the study in r²SCAN. HSE06 often makes so wide a gap too narrow, by a few tenths of an eV or, in the widest, by over 2 eV, so levels may lie further from one edge or both than is given, and one just inside the true gap may be missed.", "The remaining notes are on the crystal's structure and ground state.", "Learned potentials relaxed some other structures of this formula and put them higher, and DFT didn't calculate them, so one may still be lower."]}, "run_times": {"this_property": ["Our DFT code, r²SCAN single point (2 atoms, 7×7×7 k-mesh): 2 s on 4 vCPUs (AMD EPYC).", "Our DFT code, HSE06 single point with band energies (2 atoms, 5×5×5 k-mesh, bands at 2 k-points): 4 s on 16 vCPUs (AMD EPYC).", "Our DFT code, r²SCAN single point with band energies (2 atoms, 8×8×8 k-mesh, bands at 4 k-points): 2 s on 4 vCPUs (AMD EPYC).", "Our DFT code, r²SCAN DFPT Γ-point phonons, permittivity and Born charges with their ground state (2 atoms, 7×7×7 k-mesh, 7×7×7 k-mesh for the density and further k-points of its own for the field's response): 7 s on 4 vCPUs (AMD EPYC).", "pydefect, finite-size charge corrections, 7 runs: 2 s each on 4 vCPUs, summing to 14 s.", "Its runs, timed or not, include those on the perfect crystal, and the semilocal search for the defect's structures."]}}